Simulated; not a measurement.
{"formula": "BiVO4", "space_group": "I4_1/a", "property": "Seebeck coefficient against doping and temperature", "of": {"carriers": "holes"}, "method": {"name": "Boltzmann equation at a constant relaxation time, on HSE06's bands with spin–orbit coupling, as our own script fitted them to its levels and r²SCAN's", "program": "The DFT code and BoltzTraP2 26.3.1"}, "notes": ["BoltzTraP2 interpolated the bands from 484 k-points that symmetry leaves distinct, and misses further points near the edges by about 1 meV.", "Each mass is that of one parabolic band with as many holes and the same conductivity or Seebeck coefficient.", "The values without an axis are for grains of all orientations side by side.", "While one sign of carrier conducts, the coefficient depends on how the relaxation time changes with energy, and not on its length. The second set of values has scattering in proportion to the density of states, which in doped crystals missed measurements by more, nearly always falling short, and sometimes had the wrong sign.", "Doping only moves the Fermi level in the static crystal's bands, which is crude at 10²¹ per cm³. Phonon drag and polarons are left out, and whether the crystal can be so doped or so heated isn't calculated.", "The remaining notes are on the crystal's structure and ground state.", "With spin–orbit coupling a gap in r²SCAN is usually too narrow, so it needn't be nearer the real one than the gap without."], "caution": "Some of these results are doubtful; see the notes after them.", "values": {"net_doping_per_cm3": [1e+18, 1e+19, 1e+20, 1e+21], "seebeck_coefficient_microvolt_per_K": {"300 K": [679, 481, 287, 116], "600 K": [758, 560, 362, 169], "900 K": [789, 591, 392, 194]}, "seebeck_coefficient_with_scattering_by_density_of_states_microvolt_per_K": {"300 K": [613, 416, 225, 82], "600 K": [723, 525, 330, 157], "900 K": [781, 583, 386, 199]}, "seebeck_coefficient_by_axis_microvolt_per_K": {"a": {"300 K": [682, 484, 290, 120], "600 K": [763, 564, 367, 173], "900 K": [794, 595, 397, 198]}, "c": {"300 K": [670, 472, 278, 104], "600 K": [743, 545, 347, 153], "900 K": [773, 575, 376, 178]}}, "conductivity_over_relaxation_time_1e18_per_ohm_m_s": {"300 K": [0.024, 0.24, 2.4, 22], "600 K": [0.021, 0.21, 2.1, 20], "900 K": [0.019, 0.19, 1.9, 18]}, "conductivity_over_relaxation_time_by_axis_1e18_per_ohm_m_s": {"a": {"300 K": [0.027, 0.27, 2.7, 26], "600 K": [0.025, 0.25, 2.5, 24], "900 K": [0.023, 0.23, 2.2, 22]}, "c": {"300 K": [0.018, 0.18, 1.7, 15], "600 K": [0.014, 0.14, 1.4, 12], "900 K": [0.012, 0.12, 1.2, 11]}}, "fermi_level_below_the_valence_band_top_eV": {"300 K": [-0.14, -0.08, -0.01, 0.08], "600 K": [-0.33, -0.21, -0.09, 0.05], "900 K": [-0.55, -0.37, -0.19, 0.01]}, "conductivity_mass_in_electron_masses": {"300 K": [1.2, 1.2, 1.2, 1.3], "600 K": [1.3, 1.3, 1.3, 1.4], "900 K": [1.5, 1.5, 1.5, 1.6]}, "seebeck_mass_in_electron_masses": {"300 K": [4.2, 4.2, 4.2, 4.3], "600 K": [3.9, 3.9, 3.9, 3.6], "900 K": [3.3, 3.3, 3.3, 3.0]}, "highest_power_factor_over_relaxation_time_1e10_W_per_m_K2_s": {"300 K": 31, "600 K": 57, "900 K": 67}, "doping_at_that_power_factor_per_cm3": {"300 K": 7e+20, "600 K": 9e+20, "900 K": 1e+21}, "seebeck_coefficient_at_that_power_factor_microvolt_per_K": {"300 K": 144, "600 K": 175, "900 K": 194}, "gap_of_these_bands_eV": 3.09}, "structure": {"origin_choice": 2, "cell": {"a": 5.121, "c": 11.621}, "sites": [["Bi", "4a", 0, 0.25, 0.125], ["V", "4b", 0, 0.25, 0.625], ["O", "16f", 0.1391, 0.0011, 0.7037]], "relaxed_in": "r²SCAN", "starting_structure": "a measured one from the Crystallography Open Database"}, "ground_state": {"method": "r²SCAN", "program": "dft", "energy_above_hull_meV_per_atom": 0, "magnetic_order": "none"}, "notes_on_the_results": {"notes": ["The bands are r²SCAN's, corrected by a fit to HSE06's own levels at 38 k-points. Near the edges the fit misses a point that is left out of it by about 2 meV, on average.", "The bands have a gap of 3.09 eV, against a gap of 2.28 eV in r²SCAN with spin–orbit coupling.", "Within 0.3 eV of their top, the valence bands have maxima at a point near k = (0.33, 0.35, 0.01) (4 valleys). Here k is in the reciprocal axes of the conventional cell. Valleys with a barrier of under 15 meV between them count as one.", "The highest power factor is sought among the dopings of 10¹⁷ to 10²¹ per cm³ that give the coefficient the carriers' own sign, and leave the Fermi level within 0.5 eV of the gap. At 900 K it is still rising at one of those limits.", "The remaining notes are on the crystal's structure and ground state.", "The crystal's relaxation began in space group C2/c with 12 atoms in the primitive cell, and ended within 0.03 Å of the higher symmetry of space group I4_1/a.", "Without spin–orbit coupling, a wide gap in r²SCAN of an oxide of Bi is typically within about 10% of the measured edge of absorption."], "on_the_method": {"known_error": "In our only tests with gaps over 1 eV in r²SCAN, on three oxides and TiCoSb, whose gaps reach 2.2 eV, it fell short of all 14 measured coefficients, typically by a third."}}, "run_times": {"this_property": ["r²SCAN+SOC single point with band energies, 8 runs (12 atoms, 75 k-points): from 6 s (bands at 21 k-points) to 23 s (bands at 90 k-points) on 16 vCPUs (AMD EPYC), summing to 2.1 min.", "Gaussian-process model of a hybrid's correction to the bands, 3 runs: 1 to 2 s each on 4 vCPUs (AMD EPYC), summing to 5 s.", "HSE06+SOC single point with band energies, 2 runs (12 atoms, 32 k-points, light settings): 75 s (bands at 12 k-points) and 77 s (bands at 18 k-points) on 16 vCPUs (AMD EPYC).", "BoltzTraP2, band interpolation and Boltzmann transport (12 atoms, 8 bands, 484 irreducible k-points): 6 s on 4 vCPUs (AMD EPYC).", "BoltzTraP2, band interpolation and search for valleys (12 atoms, 8 bands, 484 irreducible k-points): 4 s on 4 vCPUs (AMD EPYC).", "Together these used 75 vCPU-minutes."]}}